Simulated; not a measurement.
{"formula": "CsSnI3", "space_group": "Pnma", "property": "relaxed structure and ground state", "method": {"name": "r²SCAN0", "program": "dft", "in_general": "The crystal is relaxed with density functional theory in a plane-wave PAW code, using r²SCAN0, a hybrid of r²SCAN with a quarter of exact exchange, with spin. DFT starts from a learned potential's guess (PET-MAD or PET-OMat) where that lies near the starting structure, and from the starting structure too where the guess goes far. A few collinear magnetic orders are tried wherever a moment survives, and the relaxation keeps the starting symmetry unless such an order lowers it. All this is at 0 K, for perfectly ordered crystals, without zero-point energy, spin–orbit coupling, a Hubbard U or long-range dispersion forces. Here r²SCAN relaxes each crystal first and searches its magnetic orders. r²SCAN0 then relaxes it again on a coarser k-mesh, and its energy is corrected to the usual mesh by the change that r²SCAN shows between the two. In HSE06, where we tested it, that leaves an error of about 2 meV per atom in an insulator, and up to 20 in a metal. Where both functionals give a crystal no moments and a gap of over 0.15 eV, and r²SCAN shows that the coarser mesh displaces its structure, that is corrected in the same way.", "caveats": ["Here k is in the reciprocal axes of the conventional cell. r²SCAN0 is meant for wide gaps. In our tests, those that it put under 5 eV were 0.8 eV too wide on average.", "Spin–orbit coupling, which is left out, may narrow this gap. In our tests on 207 iodides, pooled over methods from PBE and r²SCAN to hybrids and G₀W₀, it took 0.2 eV off the gap in the median, and up to 0.5.", "Two forms have this group. This is the yellow one, and the black perovskite is calculated apart."]}, "structure": {"cell": {"a": 10.547, "b": 4.764, "c": 17.93}, "sites": [["Cs", "4c", 0.087, 0.25, 0.1683], ["Sn", "4c", 0.3434, 0.25, 0.9369], ["I", "4c", 0.2054, 0.25, 0.7936], ["I", "4c", 0.3322, 0.25, 0.498], ["I", "4c", 0.4736, 0.25, 0.1188]], "relaxed_in": "r²SCAN0", "starting_structure": "a measured one from the Crystallography Open Database", "before_relaxation": {"space_group": "Pnma", "cell": {"a": 10.349, "b": 4.763, "c": 17.684}, "sites": [["Cs", "4c", 0.0862, 0.25, 0.1696], ["Sn", "4c", 0.343, 0.25, 0.937], ["I", "4c", 0.204, 0.25, 0.7913], ["I", "4c", 0.3334, 0.25, 0.4993], ["I", "4c", 0.4694, 0.25, 0.1182]]}}, "values": {"volume_Å3_per_atom": 45.05, "density_g_per_cm3": 4.66, "formation_energy_eV_per_atom": -1.098, "band_gap_eV": 3.56, "least_direct_gap_eV": 3.65, "magnetic_order": "none"}, "measured": ["Measured at 300 K: a = 10.349 Å, b = 4.763 Å and c = 17.684 Å (Chung et al., Journal of the American Chemical Society, 2012; COD 4117956). The relaxed volume is 3.4% larger. In the measured cell, the relaxed fractional coordinates put every atom within 0.05 Å of its measured place."], "notes_on_the_results": {"notes": ["Relaxed CsSnI₃: space group Pnma, 20 atoms in the primitive cell, 45.05 Å³ per atom, 4.66 g/cm³", "Neighbours: Cs has 9 I at 3.94 to 4.17 Å. Sn has 6 I at 2.95 to 3.54 Å [SnI₆ octahedron, uneven bonds, angles 84 to 96°]. I1 has 1 Sn at 2.95 Å and 4 Cs (2 at 3.94 and 2 at 3.96 Å). I2 has 2 Sn at 3.21 Å (96° apart) and 3 Cs (2 at 3.96 and 1 at 4.01 Å). I3 has 3 Sn (2 at 3.22 and 1 at 3.54 Å) and 2 Cs at 4.00 and 4.17 Å.", "Formation energy: −1.098 eV per atom, from bcc Cs (space group Im-3m), grey Sn (space group Fd-3m) and solid I₂ (space group Cmce).", "Magnetism: no moments.", "r²SCAN had relaxed the crystal to 45.45 Å³ per atom.", "Band gap (r²SCAN0): 3.56 eV, indirect, from a point near k = (0, 0.2, 0) to a point near k = (0.46, 0, 0). The least direct gap is 3.65 eV, at a point near k = (0.35, 0, 0). Spin–orbit coupling, which is left out, may narrow this gap. In our tests on 207 iodides, pooled over methods from PBE and r²SCAN to hybrids and G₀W₀, it took 0.2 eV off the gap in the median, and up to 0.5. On this structure r²SCAN's gap is 2.37 eV, and its least direct gap is 2.45 eV. Here k is in the reciprocal axes of the conventional cell. r²SCAN0 is meant for wide gaps. In our tests, those that it put under 5 eV were 0.8 eV too wide on average."]}, "run_times": {"this_calculation": ["r²SCAN single point, 2 runs (20 atoms): 34 s (8 k-points) and 85 s (12 k-points, spin-polarised) on 4 vCPUs (Intel Xeon).", "r²SCAN single point (20 atoms, 48 k-points): 11 s on 16 vCPUs (AMD EPYC).", "r²SCAN relaxation, 2 runs (20 atoms): 18 s (48 k-points, 2 steps) and 26 s (12 k-points, 7 steps) on 16 vCPUs (Intel Xeon).", "r²SCAN0 relaxation (20 atoms, 8 k-points, 6 steps): 74 s on 32 vCPUs (AMD EPYC).", "r²SCAN single point with band energies, 2 runs (20 atoms, 12 k-points): 13 s (bands at 19 k-points) and 22 s (bands at 38 k-points) on 16 vCPUs (AMD EPYC).", "r²SCAN single point with band energies (20 atoms, 12 k-points, bands at 7 k-points): 39 s on 4 vCPUs (Intel Xeon).", "r²SCAN0 single point with band energies (20 atoms, 10 k-points, bands at 4 k-points): 55 s on 32 vCPUs (Intel Xeon).", "Together these used 1.7 vCPU-hours."]}}